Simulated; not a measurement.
{"formula": "La3GdCu2O8", "space_group": "P4mm", "property": "relaxed structure and formation energy", "method": {"name": "r²SCAN+U (U = 3 eV on Cu)", "program": "dft", "known_error": "On oxides, oxysalts and halides of mono- and divalent Cu in our tests, each left out of the fit of its elements' energies, it missed measured formation enthalpies by 0.02 eV per atom on average. Its competing phases and elements may have used any of our builds. Put on one zero, their energies agreed within 0.13 meV per atom in nine of ten, but about one magnetic run in fifty ended in another state."}, "notes": ["A learned potential took the relaxation's first steps, and DFT finished it. No distortion of lower symmetry was looked for, except any that an order of spins or orbitals brings, so the crystal may be unstable against one.", "The hull is built from a list of measured and predicted phases of these elements, in the same method. Most of those were relaxed by a learned potential and then loosely by DFT, which in a few left the potential's cell as it was.", "The energies of the metals with a U, and of O₂, F₂ and Cl₂, each have a shift that is fitted to measured formation enthalpies.", "A label such as La1 counts that element's sites, in the structure's order.", "Our list of phases has no other structure of this formula, so none was compared.", "Its gap is called direct or indirect in the zone of the magnetic cell, which is twice as large as the crystal's primitive cell and folds its bands.", "In our tests on ten oxides and oxychlorides of divalent Cu, the gap in r²SCAN with a U missed measured ones by 0.4 eV on average, and was from 1.0 too narrow to 0.4 too wide.", "r²SCAN+U can choose the wrong magnetic order, or give one to a crystal that really has none."], "caution": "Some of these results are doubtful; see the notes after them.", "structure": {"cell": {"a": 3.97, "c": 12.412}, "sites": [["La", "1a", 0, 0, 0], ["La", "1a", 0, 0, 0.3018], ["La", "1b", 0.5, 0.5, 0.5097], ["Gd", "1b", 0.5, 0.5, 0.8024], ["Cu", "1a", 0, 0, 0.6631], ["Cu", "1b", 0.5, 0.5, 0.1508], ["O", "2c", 0.5, 0, 0.1505], ["O", "2c", 0.5, 0, 0.4054], ["O", "2c", 0.5, 0, 0.6608], ["O", "2c", 0.5, 0, 0.8959]], "relaxed_in": "r²SCAN+U (U = 3 eV on Cu)", "before_relaxation": {"source": "a guess, made by putting other elements into another crystal's structure, and relaxing or resizing it with learned potentials", "space_group": "P4mm", "cell": {"a": 3.959, "c": 12.432}, "sites": [["La", "1a", 0, 0, 0], ["La", "1a", 0, 0, 0.3011], ["La", "1b", 0.5, 0.5, 0.5089], ["Gd", "1b", 0.5, 0.5, 0.8025], ["Cu", "1a", 0, 0, 0.6625], ["Cu", "1b", 0.5, 0.5, 0.1501], ["O", "2c", 0.5, 0, 0.15], ["O", "2c", 0.5, 0, 0.405], ["O", "2c", 0.5, 0, 0.6603], ["O", "2c", 0.5, 0, 0.8958]]}}, "values": {"formation_energy_eV_per_atom": -2.941, "energy_above_hull_meV_per_atom": 7, "band_gap_eV": 0.7, "gap_is_direct": false, "least_direct_gap_eV": 1.0, "density_g_per_cm3": 7.04, "volume_Å3_per_atom": 13.98, "magnetic_order": "antiferromagnetic", "kind_of_order_is_decided_in_this_method": true, "net_moment_μB_per_formula_unit": 0.0, "dimensions_of_bonding": 3, "is_polar": true, "nearest_neighbours_Å": {"Cu–O": 1.99, "Gd–O": 2.3, "La–O": 2.37}, "neighbours": {"La1, La2 and La3": "8 O (4 at 2.37 and 4 at 2.73 Å) [LaO₈ cube]", "Gd": "8 O (4 at 2.30 and 4 at 2.65 Å) [GdO₈ cube]", "Cu1 and Cu2": "4 O at 1.99 Å [CuO₄ square]", "O1": "2 Cu at 1.99 Å (180° apart) and 4 La at 2.73 Å", "O2": "4 La at 2.37 Å", "O3": "2 Cu at 1.99 Å (178° apart), 2 Gd at 2.65 Å and 2 La at 2.73 Å", "O4": "2 Gd at 2.30 Å and 2 La at 2.37 Å"}, "shortest_distances_of_other_pairs_Å": {"Gd–Cu": 3.3, "La–Cu": 3.37, "La–Gd": 3.63, "La–La": 3.75, "Gd–Gd": 3.97, "Cu–Cu": 3.97}, "lowest_mixture_of_other_formulas": [{"formula": "La2CuO4", "space_group": "I4/mmm", "share_of_atoms": 0.75, "formation_energy_eV_per_atom": -2.946, "structure_is_from": "the Materials Project"}, {"formula": "Gd2O3", "space_group": "Ia-3", "share_of_atoms": 0.179, "formation_energy_eV_per_atom": -3.81, "structure_is_from": "the Materials Project"}, {"formula": "CuO", "space_group": "C2/c", "share_of_atoms": 0.071, "formation_energy_eV_per_atom": -0.813, "structure_is_from": "the Materials Project"}], "energy_above_that_mixture_meV_per_atom": 7}, "notes_on_the_results": {"notes": ["Through its 8 O, La1 shares a face with 1 La, edges with 4 La, 4 Gd and 4 Cu, and corners with 4 La. Through its 8 O, La2 shares a face with 1 La, edges with 8 La and 4 Cu, and corners with 4 La. Through its 8 O, La3 shares a face with 1 Gd, edges with 8 La and 4 Cu, and corners with 4 Gd. Through its 8 O, Gd shares a face with 1 La, edges with 4 La, 4 Gd and 4 Cu, and corners with 4 La. Through its 4 O, Cu1 shares edges with 4 La and 4 Gd, and corners with 4 Cu (Cu–O–Cu 178°). Through its 4 O, Cu2 shares edges with 8 La, and corners with 4 Cu (Cu–O–Cu 180°).", "The formation energy is relative to double hcp La, ferromagnetic hcp Gd, Cu's fitted energy and O₂'s fitted energy.", "The relaxed crystal is itself among the listed phases, one built by analogy with a form of La₃NdCu₂O₈.", "Occupations of the d shells' natural orbitals, out of 1 for each spin, with U = 3 eV on Cu: Cu1, majority 1.00 × 3, 0.98, 0.97 and minority 1.00 × 3, 0.97, 0.45; Cu2, majority 1.00 × 3, 0.98, 0.97 and minority 1.00 × 3, 0.97, 0.46.", "The electrons with a U may settle in several states, and this is the lowest that a search found in this cell."]}, "run_times": {"relaxation_and_ground_state": ["The learned potential PET-OMat, first guess at the structure, which DFT may not use (14 atoms): 12 s on 4 vCPUs (Intel Xeon).", "r²SCAN+U single point, 16 runs (spin-polarised): from 32 s (28 atoms, 16 k-points, light settings) to 73 s (28 atoms, 50 k-points, light settings) on 4 vCPUs (Intel Xeon), summing to 13 min.", "r²SCAN+U single point, 6 runs (spin-polarised): from 25 s (28 atoms, 75 k-points, light settings) to 39 s (28 atoms, 100 k-points) on 16 vCPUs (Intel Xeon), summing to 3.2 min.", "r²SCAN+U search for the lowest filling of the orbitals, 3 runs (spin-polarised, light settings): from 50 s to 2.2 min (both of those: 14 atoms, 16 k-points) on 4 vCPUs (Intel Xeon), summing to 4.3 min.", "r²SCAN+U relaxation, 3 runs (spin-polarised): from 32 s (14 atoms, 196 k-points, 6 steps) to 58 s (28 atoms, 75 k-points, 5 steps) on 16 vCPUs (Intel Xeon), summing to 2.1 min.", "r²SCAN+U single point with band energies, 3 runs (28 atoms, 100 k-points, spin-polarised): from 72 s (bands at 10 k-points) to 1.7 min (bands at 96 k-points) on 16 vCPUs (Intel Xeon), summing to 4.3 min.", "Together these used 3.7 vCPU-hours."]}}